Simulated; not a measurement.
{"material": "Al₀.₃₁₂₅Ga₀.₆₈₇₅N/In₀.₀₆₂₅Ga₀.₉₃₇₅N on GaN(0001)", "family": "junctions of wurtzite nitrides and oxides", "design": {"substrate": "GaN", "face": "0001", "first": "Al0.3125Ga0.6875N", "second": "In0.0625Ga0.9375N"}, "junction": "Al₀.₃₁₂₅Ga₀.₆₈₇₅N/In₀.₀₆₂₅Ga₀.₉₃₇₅N on GaN(0001)", "substrate": "GaN", "face": "0001", "method": "VASP. Each layer is strained to the substrate's lattice and relaxed in r²SCAN+rVV10. Its band edges are HSE06's, plus the shift that spin–orbit coupling gives the valence edge in r²SCAN. A superlattice of the two, relaxed in r²SCAN, lines them up. An alloy's conduction edge is the centre of its lowest unfolded valley.", "check_against_measurements": {"summary": "Against ten measured wurtzite junctions, all with GaN or ZnO as one side, changes in the barrier for holes were worse than predicting none. That comes from ScAlN on GaN, which missed a second-hand value (Jin et al., 2020, as quoted by Lonergan et al., 2026) by 0.79 eV. Our DFT code gives the same barrier within 0.01, and the cause is unchecked. Scandium was left out of these rules after that was seen. The other nine missed by 0.07 on average, where their measured barriers average only 0.11 and none is over 0.25, so they miss the bar too. Of four barriers for electrons, two came out at about half the measured value, and one at over twice it. Larger barriers are unchecked, and the gaps weren't scored.", "properties": {"barrier for electrons": {"bar": "missed, with only four measured junctions against the six needed, which were 0.18 eV off on barriers that average 0.33", "least_change_taken_as_resolved": "0.35 eV"}, "barrier for holes": {"bar": "missed, with an error in a change of 0.25 eV, or 0.09 without one junction with scandium, where predicting no change has 0.17 and the bar is half of that", "least_change_taken_as_resolved": "0.35 eV"}}, "failed": {"barrier for holes, counting one junction with scandium, which was then left out of the family": "an error in a change of 0.25 eV, against a bar of 0.09 and 0.17 for predicting no change"}}, "limits": "The atoms are at rest and the interfaces abrupt. Each layer is taken as coherent and uniform, whether or not it could be grown so. This method's gaps are mostly too small, by up to about 0.3 eV in cubic III–V compounds, 0.5 in cubic II–VI ones and 0.9 in ZnO, so it can close a narrow gap that is really open. On this polar face the layers' polarisation gives them fields. The barriers are the steps at the interfaces, without those. An alloy's small cell can split its top valence bands without any strain, which lifts its valence edge. The small cell also mixes the valleys, so the conduction edge can lie 0.3 eV above the cell's lowest level, and is then uncertain by about 0.1. The line-up is the mean over two cuts of the alloy's cell, of which the first is shown.", "definition": "A barrier is the step in energy that a carrier meets in passing from the first layer into the second, as the mean of the superlattice's two interfaces. For electrons it is the second layer's conduction edge less the first's, and for holes the first layer's valence edge less the second's.", "barriers_eV": {"HSE06": {"electrons": -0.517, "holes": -0.316}, "HSE06 with spin–orbit coupling": {"electrons": -0.517, "holes": -0.316}}, "alignment_as_calculated": "of type I, with both carriers in the second layer, though its smaller barrier is near enough to zero for the method's error to change the type", "fields_along_0001_in_the_superlattices_layers_MV_per_cm": [1.9, -1.9], "first_layer": {"material": "Al0.3125Ga0.6875N", "cell": "one special quasirandom structure of 32 atoms", "unstrained_a_by_Vegards_law_A": 3.157, "mean_strain_in_plane_percent": 0.79, "strain_along_growth_axis_percent": -0.25, "mean_tensile_stress_in_plane_GPa": 3.8, "mean_bond_lengths_A": {"Al–N": 1.904, "Ga–N": 1.953}, "band_gap_eV": {"HSE06": 3.796, "HSE06 with spin–orbit coupling": 3.795}, "HSE06_valleys_above_conduction_edge_eV": {"Γ": [0.0], "U": [1.82, 1.82, 1.81], "K": [2.54], "M": [2.58, 2.58, 2.59]}, "r2SCAN_splitting_of_top_two_valence_bands_by_strain_and_the_cells_low_symmetry_eV": 0.028, "structure_before_relaxing": {"cell_A": [[6.364, 0.0, 0.0], [-3.182, 5.511, 0.0], [0.0, 0.0, 10.182]], "symbols": ["Al", "N", "Ga", "N", "Al", "N", "Ga", "N", "Al", "N", "Ga", "N", "Ga", "N", "Ga", "N", "Ga", "N", "Al", "N", "Ga", "N", "Ga", "N", "Al", "N", "Ga", "N", "Ga", "N", "Ga", "N"], "positions_A": [[0.0, 1.837, 1.273], [0.0, 1.837, 3.182], [1.591, 0.919, 3.818], [1.591, 0.919, 0.636], [0.0, 1.837, 6.364], [0.0, 1.837, 8.273], [1.591, 0.919, 8.909], [1.591, 0.919, 5.727], [-1.591, 4.593, 1.273], [-1.591, 4.593, 3.182], [0.0, 3.674, 3.818], [0.0, 3.674, 0.636], [-1.591, 4.593, 6.364], [-1.591, 4.593, 8.273], [0.0, 3.674, 8.909], [0.0, 3.674, 5.727], [3.182, 1.837, 1.273], [3.182, 1.837, 3.182], [4.773, 0.919, 3.818], [4.773, 0.919, 0.636], [3.182, 1.837, 6.364], [3.182, 1.837, 8.273], [4.773, 0.919, 8.909], [4.773, 0.919, 5.727], [1.591, 4.593, 1.273], [1.591, 4.593, 3.182], [3.182, 3.674, 3.818], [3.182, 3.674, 0.636], [1.591, 4.593, 6.364], [1.591, 4.593, 8.273], [3.182, 3.674, 8.909], [3.182, 3.674, 5.727]]}, "structure_after_relaxing": {"cell_A": [[6.364, 0.0, 0.0], [-3.182, 5.511, 0.0], [0.0, 0.0, 10.204]], "symbols": ["Al", "N", "Ga", "N", "Al", "N", "Ga", "N", "Al", "N", "Ga", "N", "Ga", "N", "Ga", "N", "Ga", "N", "Al", "N", "Ga", "N", "Ga", "N", "Al", "N", "Ga", "N", "Ga", "N", "Ga", "N"], "positions_A": [[-0.003, 1.836, 1.273], [-0.037, 1.817, 3.164], [1.582, 0.918, 3.806], [1.553, 0.902, 0.685], [-0.005, 1.835, 6.351], [-0.003, 1.839, 8.25], [1.581, 0.923, 8.928], [1.556, 0.937, 5.763], [-1.589, 4.593, 1.259], [-1.589, 4.595, 3.149], [-0.0, 3.672, 3.796], [0.002, 3.67, 0.707], [-1.587, 4.592, 6.366], [-1.588, 4.591, 8.317], [0.002, 3.665, 8.939], [0.001, 3.634, 5.753], [3.185, 1.833, 1.273], [3.216, 1.814, 3.225], [4.781, 0.917, 3.802], [4.812, 0.899, 0.68], [3.189, 1.832, 6.354], [3.184, 1.836, 8.313], [4.782, 0.921, 8.93], [4.812, 0.937, 5.706], [1.589, 4.596, 1.271], [1.587, 4.636, 3.169], [3.181, 3.681, 3.795], [3.179, 3.713, 0.695], [1.589, 4.599, 6.356], [1.588, 4.593, 8.307], [3.18, 3.676, 8.939], [3.183, 3.677, 5.742]]}}, "second_layer": {"material": "In0.0625Ga0.9375N", "cell": "one special quasirandom structure of 32 atoms", "unstrained_a_by_Vegards_law_A": 3.204, "mean_strain_in_plane_percent": -0.69, "strain_along_growth_axis_percent": 0.42, "mean_tensile_stress_in_plane_GPa": -3.1, "mean_bond_lengths_A": {"Ga–N": 1.945, "In–N": 2.089}, "band_gap_eV": {"HSE06": 2.964, "HSE06 with spin–orbit coupling": 2.962}, "HSE06_valleys_above_conduction_edge_eV": {"Γ": [0.0], "U": [2.26, 2.26, 2.26], "K": [3.16], "M": [3.35, 3.35, 3.35]}, "r2SCAN_splitting_of_top_two_valence_bands_by_strain_and_the_cells_low_symmetry_eV": 0.008, "structure_before_relaxing": {"cell_A": [[6.364, 0.0, 0.0], [-3.182, 5.511, 0.0], [0.0, 0.0, 10.471]], "symbols": ["In", "N", "Ga", "N", "Ga", "N", "Ga", "N", "Ga", "N", "Ga", "N", "Ga", "N", "Ga", "N", "Ga", "N", "Ga", "N", "Ga", "N", "Ga", "N", "Ga", "N", "Ga", "N", "Ga", "N", "Ga", "N"], "positions_A": [[0.0, 1.837, 1.309], [0.0, 1.837, 3.272], [1.591, 0.919, 3.927], [1.591, 0.919, 0.654], [0.0, 1.837, 6.544], [0.0, 1.837, 8.508], [1.591, 0.919, 9.162], [1.591, 0.919, 5.89], [-1.591, 4.593, 1.309], [-1.591, 4.593, 3.272], [0.0, 3.674, 3.927], [0.0, 3.674, 0.654], [-1.591, 4.593, 6.544], [-1.591, 4.593, 8.508], [0.0, 3.674, 9.162], [0.0, 3.674, 5.89], [3.182, 1.837, 1.309], [3.182, 1.837, 3.272], [4.773, 0.919, 3.927], [4.773, 0.919, 0.654], [3.182, 1.837, 6.544], [3.182, 1.837, 8.508], [4.773, 0.919, 9.162], [4.773, 0.919, 5.89], [1.591, 4.593, 1.309], [1.591, 4.593, 3.272], [3.182, 3.674, 3.927], [3.182, 3.674, 0.654], [1.591, 4.593, 6.544], [1.591, 4.593, 8.508], [3.182, 3.674, 9.162], [3.182, 3.674, 5.89]]}, "structure_after_relaxing": {"cell_A": [[6.364, 0.0, 0.0], [-3.182, 5.511, 0.0], [0.0, 0.0, 10.472]], "symbols": ["In", "N", "Ga", "N", "Ga", "N", "Ga", "N", "Ga", "N", "Ga", "N", "Ga", "N", "Ga", "N", "Ga", "N", "Ga", "N", "Ga", "N", "Ga", "N", "Ga", "N", "Ga", "N", "Ga", "N", "Ga", "N"], "positions_A": [[0.0, 1.837, 1.336], [-0.0, 1.837, 3.447], [1.608, 0.909, 3.969], [1.684, 0.865, 0.591], [0.0, 1.837, 6.544], [0.0, 1.837, 8.511], [1.604, 0.911, 9.129], [1.599, 0.914, 5.917], [-1.582, 4.598, 1.297], [-1.587, 4.595, 3.269], [-0.0, 3.694, 3.969], [0.0, 3.781, 0.591], [-1.599, 4.588, 6.548], [-1.602, 4.587, 8.492], [-0.0, 3.69, 9.129], [0.0, 3.684, 5.917], [3.182, 1.827, 1.297], [3.182, 1.832, 3.269], [4.756, 0.909, 3.969], [4.68, 0.865, 0.591], [3.182, 1.846, 6.548], [3.182, 1.85, 8.492], [4.76, 0.911, 9.129], [4.765, 0.914, 5.917], [1.582, 4.598, 1.297], [1.587, 4.595, 3.269], [3.182, 3.674, 3.913], [3.182, 3.674, 0.661], [1.599, 4.588, 6.548], [1.602, 4.587, 8.492], [3.182, 3.674, 9.166], [3.182, 3.674, 5.872]]}}, "superlattice_before_relaxing": {"cell_A": [[6.364, 0.0, 0.0], [-3.182, 5.511, 0.0], [0.0, 0.0, 31.014]], "symbols": ["Al", "N", "Ga", "N", "Al", "N", "Ga", "N", "Al", "N", "Ga", "N", "Ga", "N", "Ga", "N", "Ga", "N", "Al", "N", "Ga", "N", "Ga", "N", "Al", "N", "Ga", "N", "Ga", "N", "Ga", "N", "Al", "N", "Ga", "N", "Al", "N", "Ga", "N", "Ga", "N", "Al", "N", "Al", "N", "Ga", "N", "In", "N", "Ga", "N", "Ga", "N", "Ga", "N", "Ga", "N", "Ga", "N", "Ga", "N", "Ga", "N", "Ga", "N", "Ga", "N", "Ga", "N", "Ga", "N", "Ga", "N", "Ga", "N", "Ga", "N", "Ga", "N", "In", "N", "Ga", "N", "Ga", "N", "Ga", "N", "Ga", "N", "Ga", "N", "Ga", "N", "Ga", "N"], "positions_A": [[-0.003, 1.836, 1.273], [-0.037, 1.817, 3.164], [1.582, 0.918, 3.806], [1.553, 0.902, 0.685], [-0.005, 1.835, 6.351], [-0.003, 1.839, 8.25], [1.581, 0.923, 8.928], [1.556, 0.937, 5.763], [-1.589, 4.593, 1.259], [-1.589, 4.595, 3.149], [-0.0, 3.672, 3.796], [0.002, 3.67, 0.707], [-1.587, 4.592, 6.366], [-1.588, 4.591, 8.317], [0.002, 3.665, 8.939], [0.001, 3.634, 5.753], [3.185, 1.833, 1.273], [3.216, 1.814, 3.225], [4.781, 0.917, 3.802], [4.812, 0.899, 0.68], [3.189, 1.832, 6.354], [3.184, 1.836, 8.313], [4.782, 0.921, 8.93], [4.812, 0.937, 5.706], [1.589, 4.596, 1.271], [1.587, 4.636, 3.169], [3.181, 3.681, 3.795], [3.179, 3.713, 0.695], [1.589, 4.599, 6.356], [1.588, 4.593, 8.307], [3.18, 3.676, 8.939], [3.183, 3.677, 5.742], [-0.003, 1.836, 11.477], [-0.037, 1.817, 13.369], [1.582, 0.918, 14.011], [1.553, 0.902, 10.889], [-1.589, 4.593, 11.464], [-1.589, 4.595, 13.353], [-0.0, 3.672, 14.0], [0.002, 3.67, 10.911], [3.185, 1.833, 11.477], [3.216, 1.814, 13.429], [4.781, 0.917, 14.006], [4.812, 0.899, 10.884], [1.589, 4.596, 11.475], [1.587, 4.636, 13.373], [3.181, 3.681, 13.999], [3.179, 3.713, 10.899], [0.0, 1.837, 16.642], [0.0, 1.837, 18.753], [1.608, 0.909, 19.275], [1.684, 0.865, 15.897], [0.0, 1.837, 21.85], [0.0, 1.837, 23.817], [1.604, 0.911, 24.435], [1.599, 0.914, 21.223], [-1.582, 4.598, 16.604], [-1.587, 4.595, 18.575], [-0.0, 3.694, 19.275], [0.0, 3.781, 15.897], [-1.599, 4.588, 21.854], [-1.602, 4.587, 23.798], [-0.0, 3.69, 24.435], [0.0, 3.684, 21.223], [3.182, 1.827, 16.604], [3.182, 1.832, 18.575], [4.756, 0.909, 19.275], [4.68, 0.865, 15.897], [3.182, 1.846, 21.854], [3.182, 1.85, 23.798], [4.76, 0.911, 24.435], [4.765, 0.914, 21.223], [1.582, 4.598, 16.604], [1.587, 4.595, 18.575], [3.182, 3.674, 19.219], [3.182, 3.674, 15.967], [1.599, 4.588, 21.854], [1.602, 4.587, 23.798], [3.182, 3.674, 24.472], [3.182, 3.674, 21.178], [0.0, 1.837, 27.114], [0.0, 1.837, 29.225], [1.608, 0.909, 29.747], [1.684, 0.865, 26.369], [-1.582, 4.598, 27.076], [-1.587, 4.595, 29.047], [-0.0, 3.694, 29.747], [0.0, 3.781, 26.369], [3.182, 1.827, 27.076], [3.182, 1.832, 29.047], [4.756, 0.909, 29.747], [4.68, 0.865, 26.369], [1.582, 4.598, 27.076], [1.587, 4.595, 29.047], [3.182, 3.674, 29.692], [3.182, 3.674, 26.439]]}, "superlattice_after_relaxing": {"cell_A": [[6.364, 0.0, 0.0], [-3.182, 5.511, 0.0], [0.0, 0.0, 31.014]], "symbols": ["Al", "N", "Ga", "N", "Al", "N", "Ga", "N", "Al", "N", "Ga", "N", "Ga", "N", "Ga", "N", "Ga", "N", "Al", "N", "Ga", "N", "Ga", "N", "Al", "N", "Ga", "N", "Ga", "N", "Ga", "N", "Al", "N", "Ga", "N", "Al", "N", "Ga", "N", "Ga", "N", "Al", "N", "Al", "N", "Ga", "N", "In", "N", "Ga", "N", "Ga", "N", "Ga", "N", "Ga", "N", "Ga", "N", "Ga", "N", "Ga", "N", "Ga", "N", "Ga", "N", "Ga", "N", "Ga", "N", "Ga", "N", "Ga", "N", "Ga", "N", "Ga", "N", "In", "N", "Ga", "N", "Ga", "N", "Ga", "N", "Ga", "N", "Ga", "N", "Ga", "N", "Ga", "N"], "positions_A": [[-0.005, 1.834, 1.247], [-0.038, 1.815, 3.142], [1.577, 0.918, 3.8], [1.565, 0.893, 0.689], [-0.006, 1.835, 6.346], [-0.004, 1.839, 8.241], [1.58, 0.924, 8.926], [1.553, 0.938, 5.753], [-1.592, 4.591, 1.263], [-1.594, 4.592, 3.146], [-0.001, 3.667, 3.787], [0.001, 3.684, 0.708], [-1.586, 4.593, 6.36], [-1.587, 4.593, 8.307], [0.001, 3.665, 8.935], [-0.0, 3.632, 5.742], [3.184, 1.837, 1.278], [3.215, 1.816, 3.223], [4.782, 0.916, 3.794], [4.797, 0.89, 0.679], [3.189, 1.83, 6.348], [3.183, 1.834, 8.304], [4.782, 0.922, 8.928], [4.813, 0.938, 5.694], [1.59, 4.594, 1.273], [1.59, 4.633, 3.164], [3.179, 3.68, 3.8], [3.179, 3.715, 0.665], [1.586, 4.6, 6.349], [1.585, 4.595, 8.297], [3.179, 3.677, 8.926], [3.182, 3.677, 5.74], [-0.003, 1.838, 11.485], [-0.036, 1.817, 13.384], [1.6, 0.907, 13.992], [1.551, 0.904, 10.885], [-1.594, 4.592, 11.453], [-1.599, 4.589, 13.334], [0.001, 3.693, 13.983], [0.002, 3.669, 10.905], [3.184, 1.842, 11.466], [3.217, 1.827, 13.408], [4.764, 0.907, 13.989], [4.813, 0.901, 10.88], [1.593, 4.595, 11.464], [1.598, 4.631, 13.352], [3.18, 3.682, 14.019], [3.179, 3.716, 10.877], [-0.007, 1.835, 16.648], [0.001, 1.837, 18.762], [1.611, 0.91, 19.277], [1.682, 0.864, 15.926], [0.002, 1.837, 21.853], [0.0, 1.837, 23.825], [1.605, 0.91, 24.438], [1.601, 0.914, 21.229], [-1.581, 4.597, 16.62], [-1.584, 4.595, 18.591], [0.003, 3.694, 19.28], [0.001, 3.782, 15.919], [-1.598, 4.588, 21.856], [-1.602, 4.587, 23.805], [-0.0, 3.69, 24.436], [0.002, 3.684, 21.231], [3.191, 1.823, 16.605], [3.188, 1.831, 18.583], [4.759, 0.91, 19.284], [4.684, 0.863, 15.867], [3.183, 1.846, 21.858], [3.182, 1.849, 23.807], [4.759, 0.911, 24.438], [4.766, 0.914, 21.234], [1.584, 4.606, 16.611], [1.589, 4.599, 18.586], [3.183, 3.674, 19.223], [3.183, 3.677, 15.989], [1.6, 4.588, 21.858], [1.602, 4.586, 23.807], [3.182, 3.674, 24.477], [3.182, 3.674, 21.186], [-0.0, 1.839, 27.116], [-0.0, 1.84, 29.231], [1.606, 0.907, 29.751], [1.684, 0.864, 26.378], [-1.582, 4.597, 27.08], [-1.587, 4.593, 29.057], [0.001, 3.695, 29.759], [-0.001, 3.782, 26.374], [3.181, 1.827, 27.082], [3.181, 1.834, 29.062], [4.757, 0.905, 29.746], [4.679, 0.865, 26.378], [1.581, 4.596, 27.078], [1.586, 4.592, 29.052], [3.18, 3.677, 29.707], [3.182, 3.674, 26.448]]}, "run_times": ["r²SCAN+rVV10 relaxation of a strained layer in VASP, 2 runs (32 atoms): 610 to 2,400 s each on 16 vCPUs (AMD EPYC, Intel Xeon).", "r²SCAN and HSE06 levels of a strained layer in VASP, 2 runs (32 atoms): 1,461 to 2,507 s each on 16 vCPUs (AMD EPYC, Intel Xeon).", "r²SCAN levels of a strained layer, without and with spin–orbit coupling, in VASP, 2 runs (32 atoms): 455 to 1,528 s each on 16 vCPUs (AMD EPYC, Intel Xeon).", "r²SCAN relaxation of the superlattice in VASP, 2 runs (96 atoms): 1,535 to 2,050 s each on 60 vCPUs (Intel Xeon)."]}